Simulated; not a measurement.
{"material": "amorphous SiO₂/largely crystalline HfO₂ with an oxide layer of 50% Ba and 50% Dy", "family": "dipole layers between amorphous silica and largely crystalline hafnia", "design": {"dopant": "Dy", "codopant": "Ba", "share": 50}, "added_cations_1e14_per_cm2": {"Ba": 3.63, "Dy": 3.63}, "method": "Learned potentials made this structure. NEP89 quenched the two films, and PET-MAD relaxed them, and then, with every mass set to 25 u, melted the middle of the stack at 5000 K, held it at 3200 K for 4.5 ps, cooled it to 1400 K in 9 ps and then to 100 K, and relaxed it. r²SCAN in our DFT code at 500 eV (PAW, Γ point, dipole correction) then relaxed it for up to 12 steps, towards 0.12 eV/Å. Atoms tagged 0 stayed where the potentials put them, and those tagged 2 moved as one body. The undoped stacks' and crystalline oxides' values were calculated beforehand in our DFT code, with the same PAW files. A threshold shift is the vacuum step of a blank, which is the same stack with a layer of HfO₂, less this stack's. The learned potential is poor for open 4f shells, so it melted Y in place of Dy, and only the DFT relaxation tells the two apart. There Dy is trivalent, with its 4f electrons held in the core, so their levels are left out of the gap.", "check_against_measurements": "This method missed its check: for six elements, differences between mean shifts were 0.32 V off, where 0.25 was allowed and predicting no change gives 0.44. That supports a large change's direction, and not its size. The other quantities are unchecked. No measured shift was compared for Ba. Measured with Dy alone, in other stacks: about −0.25 V from a 1 nm cap, of which an unknown share reached the interface (Van Elshocht et al., Journal of Vacuum Science and Technology B 27, 209, 2009).", "limits": "There is no silicon channel, gate metal or fixed charge, and the layer was put at the interface by hand. The potentials have no explicit long-range electrostatics. PET-MAD's energies favour large dipoles more than r²SCAN's do, so it probably exaggerates differences between layers. The slab's free faces can set its gap. The melt's height is fixed by an assumed volume for each oxide, which the added thickness mostly repeats.", "note": "This is one small glass. Its step scatters from glass to glass by 0.6 to 1.2 V, depending on the layer, so only the mean of many is a prediction. A state's shares are as our DFT code divides it among the atoms, and another division would give other shares.", "caution": "Some of these results are doubtful; see the notes after them.", "zero_of_the_shifts": "The blank only adds HfO₂ to HfO₂, which should shift nothing, yet its vacuum step lies 0.26 ± 0.05 V from that of the stack with no layer, for an unknown cause. So the zero of these shifts is unsure by about that much, and those from the blank were mostly more negative than the measured ones.", "threshold_shift_of_all_cells_V": {"mean": -0.98, "standard_error": 0.08, "cells": 128, "mean_from_the_stack_with_no_layer": -0.715}, "r2SCAN": {"vacuum_step_hafnia_less_silica_eV": 0.329, "slab_gap_eV": 3.592, "highest_filled_state_shares": {"O": 0.95, "Si": 0.0, "Hf": 0.04, "Dy": 0.0, "Ba": 0.0}, "lowest_empty_state_shares": {"O": 0.65, "Si": 0.16, "Hf": 0.08, "Dy": 0.07, "Ba": 0.04}, "threshold_shift_V": -1.559, "largest_force_left_eV_per_angstrom": 0.069, "dopants": {"Ba": {"effective_coordination_number": 5.08, "oxygen_bond_angstrom": 2.687, "share_of_its_oxygens_on_Si": 0.42, "share_of_its_oxygens_on_Hf": 0.53}, "Dy": {"effective_coordination_number": 5.28, "oxygen_bond_angstrom": 2.243, "share_of_its_oxygens_on_Si": 0.4, "share_of_its_oxygens_on_Hf": 0.55}}, "Si_O_Si_bridges": 44, "oxygens_on_one_Si": 8, "O_O_bonds": 0}, "structure_from_the_learned_potentials": {"cell_angstrom": [10.5, 10.5, 29.0], "elements": "O Si O O Si Si O O O O O Si O Si O Si O O Si O O O O Si Si O Si O Si O Si O O O Si Si O O Si O O O Si O Si O Si Si Si O O O Si Si O O O Si O O O O O O O Si O O O O O O O O O Hf Hf O O O O O O O O Hf O O O O O O O Hf O O O O O O Hf Hf O O O O Hf O Hf Hf O O O Hf Hf O O O O Hf O O O Hf O Hf O O O Hf Hf Hf O Hf O Hf O Hf Hf Hf Hf O O Hf Dy O Ba O Ba Dy O O Dy O Dy O O Ba Ba O O O", "tags": "100000110010011000101101101111001010101110010001001100001110001000001010212211122222122112221212211112211111122111121221112122222222221111221111111111111111111111", "positions_angstrom": [[8.404, 3.429, 10.008], [5.124, 1.172, 6.068], [5.323, 3.706, 8.406], [8.865, 1.651, 5.771], [7.66, 2.62, 6.29], [10.136, 1.412, 6.741], [3.343, 0.274, 10.366], [2.165, 0.165, 12.773], [8.237, 4.099, 6.037], [4.528, 6.225, 8.412], [10.166, 10.078, 11.875], [8.641, 9.618, 7.898], [7.549, 8.554, 5.046], [3.217, 0.96, 11.82], [2.82, 2.53, 11.728], [0.167, 6.698, 8.432], [8.772, 8.165, 7.196], [3.753, 8.69, 8.873], [2.651, 9.888, 9.218], [9.89, 0.076, 7.619], [10.149, 1.364, 10.015], [4.748, 0.763, 12.368], [0.75, 8.021, 7.636], [10.218, 10.264, 10.254], [0.852, 9.624, 12.92], [2.434, 0.303, 7.932], [6.751, 8.387, 11.222], [6.901, 10.043, 11.162], [3.208, 4.032, 11.211], [4.651, 4.515, 11.724], [5.025, 7.752, 8.456], [9.002, 6.321, 5.228], [5.963, 1.852, 10.178], [10.246, 2.674, 7.77], [0.48, 5.328, 10.955], [6.013, 2.256, 8.603], [8.94, 9.483, 9.51], [3.163, 4.462, 7.009], [9.808, 2.867, 9.437], [9.042, 7.187, 14.074], [6.091, 7.926, 9.728], [3.552, 1.296, 5.688], [1.809, 5.321, 6.706], [1.316, 8.111, 12.596], [9.44, 5.14, 6.256], [1.423, 5.681, 8.259], [2.34, 0.419, 6.322], [8.652, 6.469, 12.662], [8.935, 7.883, 5.587], [7.305, 10.165, 7.173], [1.16, 9.575, 9.812], [7.598, 5.269, 12.944], [4.047, 4.688, 8.401], [1.264, 8.144, 6.087], [5.156, 1.198, 7.706], [0.493, 4.634, 5.986], [5.876, 8.153, 12.523], [6.202, 0.935, 11.585], [0.344, 3.945, 10.123], [9.471, 5.82, 7.733], [0.996, 1.225, 5.916], [10.416, 8.448, 5.183], [8.134, 7.507, 11.483], [2.024, 6.709, 5.84], [6.22, 2.295, 5.578], [6.49, 9.203, 6.125], [7.465, 2.416, 7.894], [5.609, 8.139, 6.981], [0.111, 6.671, 10.049], [2.268, 9.375, 5.799], [3.163, 4.118, 9.603], [5.518, 10.246, 5.39], [4.286, 5.078, 23.904], [5.262, 3.33, 18.414], [6.771, 10.327, 22.136], [8.246, 3.327, 23.523], [9.281, 6.765, 19.771], [2.75, 8.659, 20.148], [0.314, 9.547, 14.457], [1.521, 3.324, 22.137], [4.288, 8.576, 23.9], [6.768, 3.328, 22.14], [9.493, 3.336, 21.936], [4.289, 1.577, 23.901], [0.474, 5.6, 15.945], [5.656, 5.078, 22.431], [4.246, 10.329, 21.944], [7.843, 10.338, 17.998], [7.902, 6.673, 18.1], [1.521, 6.824, 22.14], [1.846, 1.572, 23.951], [9.541, 1.579, 23.889], [8.154, 1.598, 19.858], [0.407, 5.074, 22.422], [7.881, 3.418, 18.095], [7.1, 8.578, 23.952], [1.845, 5.072, 23.952], [0.17, 1.623, 20.19], [5.396, 8.669, 20.213], [5.418, 1.54, 20.23], [1.389, 8.632, 18.705], [0.41, 8.573, 22.42], [4.242, 6.829, 21.945], [5.361, 4.98, 20.317], [8.138, 8.567, 19.831], [10.022, 5.614, 12.233], [6.66, 1.517, 18.412], [3.134, 4.865, 16.486], [6.59, 8.549, 18.419], [0.411, 1.573, 22.419], [7.101, 1.576, 23.95], [2.646, 10.202, 18.135], [2.648, 7.174, 17.818], [9.207, 10.342, 19.726], [3.984, 3.308, 19.968], [1.846, 8.575, 23.951], [3.11, 7.585, 14.826], [6.77, 6.827, 22.141], [1.523, 10.324, 22.134], [1.452, 5.265, 17.648], [5.385, 6.778, 18.369], [5.886, 4.925, 16.414], [9.539, 5.079, 23.896], [9.408, 3.39, 19.722], [9.541, 8.575, 23.892], [8.247, 6.825, 23.524], [4.241, 3.332, 21.946], [9.494, 6.828, 21.935], [7.099, 5.077, 23.954], [2.991, 3.323, 23.53], [8.247, 10.325, 23.521], [5.658, 1.576, 22.429], [9.497, 10.328, 21.935], [2.993, 10.323, 23.527], [0.099, 8.613, 20.293], [4.525, 3.336, 16.595], [2.903, 2.17, 17.064], [1.46, 1.516, 18.436], [2.993, 6.823, 23.53], [5.659, 8.577, 22.429], [4.032, 10.281, 19.818], [0.082, 5.07, 20.282], [8.1, 5.047, 20.064], [6.659, 5.088, 18.639], [0.931, 7.32, 14.638], [2.793, 4.739, 19.317], [8.469, 4.898, 15.646], [2.838, 1.624, 19.888], [4.035, 10.308, 15.944], [4.438, 6.722, 16.337], [7.062, 1.928, 12.488], [5.826, 1.794, 16.374], [3.82, 6.737, 19.826], [5.332, 10.332, 18.28], [6.883, 3.837, 11.497], [0.419, 3.368, 18.152], [2.006, 5.143, 11.617], [8.025, 9.465, 14.966], [3.677, 7.23, 12.27], [0.215, 6.903, 18.329], [0.154, 10.343, 18.252], [6.053, 8.468, 16.38]]}, "structure_after_r2SCAN": {"cell_angstrom": [10.5, 10.5, 29.0], "elements": "O Si O O Si Si O O O O O Si O Si O Si O O Si O O O O Si Si O Si O Si O Si O O O Si Si O O Si O O O Si O Si O Si Si Si O O O Si Si O O O Si O O O O O O O Si O O O O O O O O O Hf Hf O O O O O O O O Hf O O O O O O O Hf O O O O O O Hf Hf O O O O Hf O Hf Hf O O O Hf Hf O O O O Hf O O O Hf O Hf O O O Hf Hf Hf O Hf O Hf O Hf Hf Hf Hf O O Hf Dy O Ba O Ba Dy O O Dy O Dy O O Ba Ba O O O", "tags": "100000110010011000101101101111001010101110010001001100001110001000001010212211122222122112221212211112211111122111121221112122222222221111221111111111111111111111", "positions_angstrom": [[8.389, 3.442, 9.959], [5.124, 1.172, 6.068], [5.323, 3.706, 8.406], [8.865, 1.651, 5.771], [7.66, 2.62, 6.29], [10.136, 1.412, 6.741], [3.39, 0.277, 10.324], [2.209, 0.067, 12.693], [8.237, 4.099, 6.037], [4.528, 6.225, 8.412], [10.166, 10.109, 11.873], [8.641, 9.618, 7.898], [7.549, 8.554, 5.046], [3.223, 0.939, 11.782], [2.779, 2.498, 11.701], [0.167, 6.698, 8.432], [8.772, 8.165, 7.196], [3.753, 8.69, 8.873], [2.651, 9.891, 9.211], [9.89, 0.076, 7.619], [10.126, 1.369, 10.004], [4.748, 0.798, 12.356], [0.75, 8.021, 7.636], [10.211, 10.275, 10.257], [0.876, 9.523, 12.831], [2.434, 0.303, 7.932], [6.73, 8.435, 11.187], [6.906, 10.089, 11.151], [3.156, 4.008, 11.207], [4.601, 4.486, 11.708], [5.025, 7.752, 8.456], [9.002, 6.321, 5.228], [5.936, 1.848, 10.16], [10.246, 2.674, 7.77], [0.446, 5.311, 10.932], [6.013, 2.256, 8.603], [8.935, 9.493, 9.505], [3.163, 4.462, 7.009], [9.795, 2.866, 9.424], [9.027, 7.176, 13.946], [6.098, 7.962, 9.683], [3.552, 1.296, 5.688], [1.809, 5.321, 6.706], [1.247, 8.049, 12.31], [9.44, 5.14, 6.256], [1.423, 5.681, 8.259], [2.34, 0.419, 6.322], [8.601, 6.502, 12.558], [8.935, 7.883, 5.587], [7.305, 10.165, 7.173], [1.159, 9.6, 9.798], [7.494, 5.342, 12.752], [4.047, 4.688, 8.401], [1.264, 8.144, 6.087], [5.156, 1.198, 7.706], [0.493, 4.634, 5.986], [5.795, 8.187, 12.431], [6.204, 0.974, 11.583], [0.337, 3.94, 10.085], [9.471, 5.82, 7.733], [0.996, 1.225, 5.916], [10.416, 8.448, 5.183], [8.121, 7.581, 11.404], [2.024, 6.709, 5.84], [6.22, 2.295, 5.578], [6.49, 9.203, 6.125], [7.465, 2.416, 7.894], [5.609, 8.139, 6.981], [0.102, 6.669, 10.034], [2.268, 9.375, 5.799], [3.15, 4.126, 9.594], [5.518, 10.246, 5.39], [4.073, 4.66, 23.206], [5.089, 2.902, 17.725], [6.557, 9.908, 21.438], [8.032, 2.909, 22.825], [9.105, 6.34, 19.073], [2.54, 8.24, 19.443], [0.475, 9.364, 14.378], [1.307, 2.905, 21.439], [4.075, 8.157, 23.202], [6.554, 2.91, 21.442], [9.28, 2.917, 21.238], [4.075, 1.158, 23.203], [0.449, 5.145, 15.249], [5.442, 4.66, 21.733], [4.032, 9.911, 21.246], [7.667, 9.928, 17.336], [7.739, 6.219, 17.437], [1.307, 6.405, 21.442], [1.633, 1.153, 23.253], [9.327, 1.161, 23.191], [7.953, 1.17, 19.204], [0.194, 4.656, 21.724], [7.73, 2.99, 17.447], [6.887, 8.16, 23.254], [1.632, 4.653, 23.254], [-0.026, 1.202, 19.473], [5.164, 8.234, 19.535], [5.199, 1.143, 19.553], [1.195, 8.218, 18.0], [0.197, 8.155, 21.722], [4.029, 6.411, 21.247], [5.152, 4.551, 19.628], [7.947, 8.146, 19.156], [9.955, 5.593, 12.169], [6.462, 1.109, 17.782], [3.065, 4.444, 15.855], [6.384, 8.125, 17.808], [0.197, 1.155, 21.721], [6.888, 1.158, 23.252], [2.454, 9.788, 17.446], [2.465, 6.769, 17.08], [9.029, 9.928, 19.045], [3.79, 2.883, 19.274], [1.633, 8.157, 23.253], [3.082, 7.296, 14.255], [6.556, 6.408, 21.443], [1.31, 9.906, 21.436], [1.351, 4.826, 16.98], [5.217, 6.34, 17.715], [5.79, 4.473, 15.755], [9.326, 4.661, 23.198], [9.23, 2.962, 19.036], [9.327, 8.157, 23.194], [8.033, 6.407, 22.826], [4.027, 2.914, 21.248], [9.28, 6.41, 21.237], [6.885, 4.658, 23.256], [2.778, 2.904, 22.832], [8.034, 9.907, 22.823], [5.444, 1.158, 21.731], [9.283, 9.909, 21.237], [2.78, 9.905, 22.829], [-0.1, 8.184, 19.579], [4.42, 2.897, 15.877], [2.774, 1.762, 16.379], [1.279, 1.092, 17.701], [2.779, 6.405, 22.832], [5.445, 8.159, 21.731], [3.807, 9.873, 19.138], [-0.104, 4.652, 19.566], [7.908, 4.623, 19.407], [6.473, 4.649, 17.998], [0.908, 7.053, 14.321], [2.613, 4.335, 18.645], [8.464, 4.512, 15.24], [2.628, 1.215, 19.173], [3.901, 9.862, 15.291], [4.4, 6.278, 15.669], [7.054, 2.009, 12.441], [5.738, 1.34, 15.727], [3.622, 6.324, 19.139], [5.153, 9.923, 17.644], [6.814, 3.875, 11.402], [0.237, 2.953, 17.429], [1.955, 5.106, 11.61], [7.927, 9.398, 14.767], [3.612, 7.275, 11.827], [0.035, 6.474, 17.597], [-0.048, 9.925, 17.547], [5.906, 8.068, 15.795]]}, "notes_on_the_results": {"known_limit": "Where our DFT code holds a lanthanide's 4f shell in the core, it uses pslibrary's PAW files with an added f projector. That projector was set by agreement with VASP, so a repeat in VASP isn't wholly independent. "}, "run_times": ["melt and quench of 2 cells with the learned potential PET-MAD, 64 runs (162 atoms): 2,044 to 5,319 s each on 4 vCPUs (AMD EPYC, Intel Xeon).", "r²SCAN relaxation in our DFT code, 128 runs (162 atoms): 120 to 1,355 s each on 16 vCPUs (AMD EPYC, Intel Xeon).", "HSE06 single point in our DFT code, 4 runs (162 atoms): 487 to 841 s each on 16 vCPUs (AMD EPYC)."]}